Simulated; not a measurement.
{"what": "The passage of one Bi atom through monolayer 1H-WS₂ with no defect.", "series": ["Metals through monolayer 1H-WS₂ with no defect (the metal changes)", "Bi through openings in monolayer 1H-WS₂ (the opening changes)", "Bi through sheets with no defect (the sheet changes)"], "method": "Plane-wave PAW DFT in our DFT code, with a smooth cutoff about 330 eV, Gaussian smearing of 0.01 eV, a dipole correction and a search for lower electronic states at each minimum and top. Structures, and every value that names no other method, are from r²SCAN+rVV10 on Γ alone, at its own lattice constant. The values of HSE06+rVV10, rev-vdW-DF2, RPBE are single points at those structures, and not their own minima or saddles. HSE06's rVV10 has our DFT code's own fitted damping. RPBE has no dispersion. Each value under energies includes the change that r²SCAN+rVV10 gave on a Γ-centred 3×3 k-mesh. The periodic cell is neutral, with one guest, and the sheet free-standing, with no substrate, metal film or field. Energies are static, with no zero-point or thermal terms, and with collinear spin and no spin–orbit coupling.", "search": "The learned potential PET-MAD-S 1.6 proposed the structures: it dropped the atom on up to ten spots of each face (or of one, where they're alike) and put it at 16 random places in the sheet, all within 2.4 Å of the cell's middle, and relaxed 5 ways through, of which 2 had their minima relaxed in DFT. The minima and tops given here were then relaxed in r²SCAN+rVV10, with every atom free and the cell fixed, the tops by a climbing elastic band. The atom was also dropped on any of the usual sites that those lacked in r²SCAN+rVV10 itself. The path is the lowest over all those hops, which may be joined through copies by symmetry. Hops that looked far lower than the highest weren't climbed. No path was tried on which the atom stays behind in place of one of the sheet's, so a lower route may exist.", "lab_check": "The barriers are unchecked, as we found no measured one for a metal's passage through a known opening. Against related measurements, mostly on supported sheets or bulk crystals, r²SCAN+rVV10 missed two of our marks. Taking a top under the free atom's energy plus 0.3 eV as passable, it gave 4 of 5 reported outcomes (3 of them inferred with DFT's help), but not the only one that was blocked, Au at bilayer silica. For K on graphene it gave a binding 46% (0.46 eV) stronger, and a height just over 7% lower, than those on graphite, against marks of 25% and 7%. It met our marks on 6 bond lengths in graphene's holes (1.2% off on average; 4 are EXAFS fits of N-doped carbon powders) and on adatoms' sites and magnetism (5 of 6 right, but not Co's site).", "known_errors": "The search can miss a lower path or minimum. A second one, with other random starts and twice the effort, moved 5 of 58 random cases' barriers by over 0.1 eV: one down by 0.4 eV (53%), and four up by 8 to 14%. Another learned potential led DFT to a barrier over 0.1 eV lower in 2 of 27 (by 4 to 5%), and to such a deeper minimum in 1 of 28 (by 7% of its binding). Cells about twice as large moved 10 barriers by 0.05 eV on average (1.5% of their mean, but 45% of the smallest), and their binding energies by up to 7%, though the cases that depend most on the k-mesh weren't among them. In 4 cases VASP, on the same structures, differed by up to 0.02 eV in the barrier (at most 8%) and up to 0.13 eV in the binding energy (29% of that one).", "definitions": "A minimum counts if the guest has pulled none of the sheet's atoms from its place, or else only where no other was found. A landing is the lowest such one that an atom dropped from that side relaxed into, which can lie within the sheet, or at which the proposed paths stopped at over 2.1 Å from the middle on that side, if the way from there has the same top. A barrier is the path's top over that landing, so it leaves out the energy to get away again afterwards. The binding energy is the free atom's and the empty sheet's, less that of the deepest minimum that counts, which needn't lie on the path. A height is over the sheet's middle plane, as that lies about the atom. The solid metal is rhombohedral Bi.", "empty_sheet": {"cell": "W27S54", "unstrained_lattice_constant_A": 3.17, "faces_are_alike": true, "widest_straight_channel_radius_to_the_nuclei_A": 1.83, "cell_moment_muB": {"r²SCAN+rVV10": 0.0, "HSE06+rVV10": 0.0, "rev-vdW-DF2": 0.0, "RPBE": 0.0}, "highest_filled_and_lowest_empty_level_from_the_upper_vacuum_eV": {"r²SCAN+rVV10": [-5.95, -3.98], "HSE06+rVV10": [-6.19, -3.83]}}, "free_atom_moment_muB": {"r²SCAN+rVV10": 3.0, "HSE06+rVV10": 3.0, "rev-vdW-DF2": 3.0, "RPBE": 3.0}, "outcome": "In r²SCAN+rVV10 the cell's moment is 3 μB at the upper landing and 1 at the top, so the barrier assumes that the spin changes freely on the way.", "energies": {"barrier_from_above_eV": {"r²SCAN+rVV10": 9.06, "HSE06+rVV10": 8.51, "rev-vdW-DF2": 8.56, "RPBE": 9.4}, "binding_energy_eV": {"r²SCAN+rVV10": 0.28, "HSE06+rVV10": 0.32, "rev-vdW-DF2": 0.33, "RPBE": -0.07}, "top_over_the_free_atom_eV": {"r²SCAN+rVV10": 8.78, "HSE06+rVV10": 8.2, "rev-vdW-DF2": 8.23, "RPBE": 9.48}, "deepest_minimum_over_the_solid_metal_eV": {"r²SCAN+rVV10": 2.27}, "top_over_the_solid_metal_eV": {"r²SCAN+rVV10": 11.33}}, "agreement": {"barrier_from_above": "The 4 functionals span 0.89 eV (10% of r²SCAN+rVV10's value), and agree on the sign.", "binding_energy": "The 4 functionals span 0.40 eV (143% of r²SCAN+rVV10's value), and differ in sign.", "top_over_the_free_atom": "The 4 functionals span 1.28 eV (15% of r²SCAN+rVV10's value), and agree on the sign."}, "rates": {"about": "log₁₀ of the passages a second of an atom at the upper landing, by Arrhenius's law with an assumed, and not calculated, attempt frequency of 10¹³ per second. It leaves out getting away on the far side, and the atom's leaving by easier ways.", "at_100_C": {"r²SCAN+rVV10": -109.4, "HSE06+rVV10": -101.9, "rev-vdW-DF2": -102.6, "RPBE": -114.0, "spread_in_decades": 12.0}, "at_400_C": {"r²SCAN+rVV10": -54.8, "HSE06+rVV10": -50.7, "rev-vdW-DF2": -51.1, "RPBE": -57.4, "spread_in_decades": 6.7}}, "landing_from_above": {"height_A": 4.69, "nearest_neighbours_A": {"S": [3.61, 3.63, 3.63]}, "guest_hirshfeld_moment_muB": 2.68, "guest_bader_charge_e": 0.1, "largest_move_of_a_sheet_atom_A": 0.0, "cell_moment_muB": {"r²SCAN+rVV10": 3.0, "HSE06+rVV10": 3.0, "rev-vdW-DF2": 3.0, "RPBE": 3.0}, "highest_filled_and_lowest_empty_level_from_the_upper_vacuum_eV": {"r²SCAN+rVV10": [-5.29, -3.94], "HSE06+rVV10": [-5.5, -3.79]}}, "top_of_the_path": {"height_A": 1.1, "nearest_neighbours_A": {"S": [2.42], "W": [2.64, 2.9, 2.9]}, "guest_hirshfeld_moment_muB": 0.16, "guest_bader_charge_e": 0.77, "sheet_bonds_opened": ["S–W from 2.41 to 5.05 Å", "S–W from 2.41 to 3.64 Å"], "sheet_bonds_made": ["S–W from 3.98 to 2.50 Å", "S–W from 3.98 to 2.63 Å"], "largest_move_of_a_sheet_atom_A": 1.47, "cell_moment_muB": {"r²SCAN+rVV10": 1.0, "HSE06+rVV10": 1.0, "rev-vdW-DF2": 1.0, "RPBE": 1.0}, "highest_filled_and_lowest_empty_level_from_the_upper_vacuum_eV": {"r²SCAN+rVV10": [-4.84, -4.38], "HSE06+rVV10": [-5.06, -4.28]}, "energy_of_bending_the_sheet_alone_eV": 9.89}, "path": {"about": "From above to below, in r²SCAN+rVV10, without the finer mesh. Energies count from the landing from above, and the images' include the smearing's entropy.", "steps": [{"minimum_eV": 0.0, "height_A": 4.69, "nearest_neighbours_A": {"S": [3.61, 3.63, 3.63]}}, {"hop": "not climbed, as it looked far lower than the highest"}, {"minimum_eV": 0.34, "height_A": 4.08, "nearest_neighbours_A": {"S": [2.53]}}, {"hop": "climbed", "top_eV": 9.01, "images_height_A": [4.08, 4.01, 3.64, 2.92, 2.4, 1.97, 1.1, 0.47, -0.0], "images_eV": [0.34, 0.49, 2.01, 2.53, 4.55, 7.43, 9.01, 8.76, 8.63], "images_cell_moment_muB": [1.0, 1.0, 3.0, 1.0, 1.0, 1.0, 1.0, 1.0, 1.0]}, {"minimum_eV": 8.63, "height_A": -0.0, "nearest_neighbours_A": {"S": [2.48, 2.48], "W": [2.5, 2.67, 2.68]}}, {"hop": "a copy of another by symmetry", "top_eV": 9.01, "images_height_A": [0.0, -0.47, -1.1, -1.97, -2.4, -2.92, -3.64, -4.01, -4.08], "images_eV": [8.63, 8.76, 9.01, 7.43, 4.55, 2.53, 2.01, 0.49, 0.34], "images_cell_moment_muB": [1.0, 1.0, 1.0, 1.0, 1.0, 1.0, 3.0, 1.0, 1.0]}, {"minimum_eV": 0.34, "height_A": -4.08, "nearest_neighbours_A": {"S": [2.53]}}, {"hop": "not climbed, as it looked far lower than the highest"}, {"minimum_eV": 0.0, "height_A": -4.69, "nearest_neighbours_A": {"S": [3.61, 3.63, 3.63]}}], "higher_paths_tops_eV": [9.58]}, "structures": {"about": "Cartesian positions in Å, from r²SCAN+rVV10, of the guest and of 24 of the sheet's atoms about its way.", "cell": [[14.265, 8.236, 0.0], [-14.265, 8.236, 0.0], [0.0, 0.0, 17.0]], "empty": ["W 3.17 1.83 0.00", "S -3.17 3.66 1.56", "S -3.17 3.66 -1.56", "W 0.00 1.83 0.00", "S 1.59 0.92 1.56", "S 1.59 0.92 -1.56", "W -1.58 4.58 0.00", "S 0.00 3.66 1.56", "S 0.00 3.66 -1.56", "W 1.59 4.58 0.00", "W 0.00 -3.66 0.00", "W -1.58 -0.92 0.00", "S 0.00 -1.83 1.56", "S 0.00 -1.83 -1.56", "W 1.59 -0.92 0.00", "S 3.17 -1.83 1.56", "S 3.17 -1.83 -1.56", "S -3.17 -1.83 1.56", "S -3.17 -1.83 -1.56", "S -4.76 0.92 1.56", "S -4.76 0.92 -1.56", "W -3.17 1.83 0.00", "S -1.58 0.92 1.56", "S -1.58 0.92 -1.56"], "landing_from_above": ["Bi -0.02 0.01 4.69", "W 3.17 1.83 0.00", "S -3.17 3.66 1.56", "S -3.17 3.66 -1.56", "W 0.00 1.83 0.00", "S 1.59 0.92 1.56", "S 1.58 0.91 -1.56", "W -1.59 4.57 0.00", "S 0.00 3.66 1.57", "S 0.00 3.66 -1.56", "W 1.59 4.57 0.00", "W 0.00 -3.66 0.00", "W -1.58 -0.91 0.00", "S 0.00 -1.83 1.56", "S 0.00 -1.83 -1.56", "W 1.58 -0.91 0.00", "S 3.17 -1.83 1.57", "S 3.17 -1.83 -1.56", "S -3.17 -1.83 1.57", "S -3.17 -1.83 -1.56", "S -4.76 0.92 1.56", "S -4.76 0.91 -1.56", "W -3.17 1.83 0.00", "S -1.59 0.92 1.56", "S -1.58 0.91 -1.56"], "top_of_the_path": ["Bi -0.70 1.43 1.37", "W 3.56 1.60 -0.08", "S -3.21 3.73 1.73", "S -3.13 3.54 -1.34", "W 1.27 2.57 0.05", "S 2.05 0.82 1.66", "S 1.69 0.80 -1.50", "W -1.61 4.70 0.12", "S 0.15 4.11 1.66", "S -0.04 3.81 -1.50", "W 1.58 5.03 -0.08", "W -0.03 -3.64 0.08", "W -1.77 -1.07 0.34", "S 0.04 -1.90 1.73", "S -0.09 -1.73 -1.34", "W 1.68 -1.00 0.12", "S 3.32 -1.90 1.59", "S 3.17 -1.85 -1.56", "S -3.46 -2.09 1.66", "S -3.19 -1.82 -1.45", "S -5.12 0.80 1.66", "S -4.75 0.89 -1.45", "W -3.39 1.75 0.34", "S -2.61 0.33 2.38", "S -1.72 0.84 -1.11"]}, "run_times": ["relaxation with r²SCAN+rVV10 in our DFT code (3 atoms): 5 s on 8 vCPUs (AMD EPYC).", "starting structures, relaxed by the learned potential PET-MAD-S 1.6 (81 atoms): 47 s on 4 vCPUs (AMD EPYC).", "r²SCAN+rVV10 relaxations in our DFT code, with searches for lower electronic states, 10 runs (81 to 82 atoms): 54 to 328 s each on 16 vCPUs (AMD EPYC).", "a search for resting places and paths, by the learned potential PET-MAD-S 1.6 (82 atoms): 1,821 s on 8 vCPUs (AMD EPYC).", "r²SCAN+rVV10 climbing elastic band in our DFT code, with a search for lower electronic states at its top, 2 runs (82 atoms): 941 to 1,920 s each on 16 vCPUs (AMD EPYC, Intel Xeon).", "single points in our DFT code, with searches for lower electronic states, by r²SCAN+rVV10, rev-vdW-DF2, RPBE, 4 runs (1 to 82 atoms): 45 to 541 s each on 16 vCPUs (AMD EPYC).", "HSE06+rVV10 single point in our DFT code, started from r²SCAN+rVV10's, with searches for lower electronic states, 4 runs (1 to 82 atoms): 12 to 35 s each on one H200.", "single points in our DFT code, with searches for lower electronic states, by r²SCAN+rVV10 (81 atoms): 171 s on 16 vCPUs (AMD EPYC).", "r²SCAN+rVV10 relaxation of the solid metal in our DFT code (2 atoms): 10 s on 8 vCPUs (AMD EPYC)."]}